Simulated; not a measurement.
{"formula": "EuOs4Sb12", "space_group": "Im-3", "property": "relaxed structure and ground state", "method": {"name": "r²SCAN+D3", "program": "dft", "in_general": "The crystal is relaxed with density functional theory in a plane-wave PAW code, using r²SCAN+D3, with spin. That is r²SCAN, a meta-GGA functional, with the D3(BJ) correction for dispersion forces. DFT starts from a learned potential's guess (PET-MAD or PET-OMat) where that lies near the starting structure, and from the starting structure too where the guess goes far. A few collinear magnetic orders are tried wherever a moment survives, and the relaxation keeps the starting symmetry unless such an order lowers it. All this is at 0 K, for perfectly ordered crystals, without zero-point energy, spin–orbit coupling or a Hubbard U. D3 adds an attraction between pairs of atoms, whose strength goes by their elements and their numbers of neighbours. It is used with Becke–Johnson damping and without its three-body term. D4 has one, but its pair terms differ too, since they depend on charges and have other fitted numbers. In the binding between layers, chains or molecules, that difference outweighed the triples in about half of 38 crystals that we compared. For some elements the pairs' strength can change abruptly with the number of neighbours, which put steps of up to 75 meV per atom in the energies of their measured crystals as we scaled the cells. Such steps turned up with Cr, Mn, Fe, Co, Ni, Ge, Mo, Tc, Ru, Pd, In, Sn, W, Re, Tl and Pb, though seldom with some of them.", "caveats": ["r²SCAN puts Eu's filled 4f levels too high, which narrows the gap of a compound of divalent Eu or closes it, and its volume can be 5% too small. It also binds trivalent Eu too weakly, by about 0.6 eV for each Eu atom beyond its usual error, in our test against measurement."]}, "notes": ["r²SCAN puts Eu's filled 4f levels too high, which narrows the gap of a compound of divalent Eu or closes it, and its volume can be 5% too small. It also binds trivalent Eu too weakly, by about 0.6 eV for each Eu atom beyond its usual error, in our test against measurement."], "values": {"volume_Å3_per_atom": 23.84, "density_g_per_cm3": 9.73, "formation_energy_eV_per_atom": -0.225, "band_gap_eV": 0.0, "magnetic_order": "ferromagnetic", "net_spin_moment_μB_per_formula_unit": 5.77, "largest_atomic_spin_moment_μB": 6.86}, "structure": {"cell": {"a": 9.324}, "sites": [["Eu", "2a", 0, 0, 0], ["Os", "8c", 0.25, 0.25, 0.25], ["Sb", "24g", 0, 0.1566, 0.3411]], "relaxed_in": "r²SCAN+D3", "starting_structure": "a calculated one from the Materials Project", "before_relaxation": {"space_group": "Im-3", "cell": {"a": 9.659}, "sites": [["Eu", "2a", 0, 0, 0], ["Os", "8c", 0.25, 0.25, 0.25], ["Sb", "24g", 0, 0.1569, 0.3396]]}}, "notes_on_the_results": {"notes": ["Relaxed EuOs₄Sb₁₂: space group Im-3, 17 atoms in the primitive cell, 23.84 Å³ per atom, 9.73 g/cm³", "Neighbours: Eu has 12 Sb at 3.50 Å [distorted icosahedron]. Os has 6 Sb at 2.63 Å [octahedron, angles 84 to 96°]. Sb has 2 Os at 2.63 Å (125° apart), 2 Sb at 2.92 and 2.96 Å and 1 Eu at 3.50 Å.", "Formation energy: −0.225 eV per atom, from distorted bcc Eu (space group Cmme, antiferromagnetic in r²SCAN+D3), hcp Os (space group P6_3/mmc) and rhombohedral Sb (space group R-3m).", "Magnetism: ferromagnetic, with a net moment of 5.77 μB per formula unit (μ₀M = 0.166 T). The moments within atomic spheres, whose radii are about 0.4 of each atom's shortest bond and so grow with it, are Eu 6.86, Os −0.13 μB.", "This is the lowest state found from four collinear starts. On the structure relaxed from parallel spins, rougher runs with fewer k-points give the states these energies in meV per Eu, by the share of Eu–Eu pairs that are opposed: parallel, 0; 1/4 at 8.07 Å, +13.4; all at 8.07 Å, +18.6; half at 8.07 Å, +22. With each relaxed and with the full k-points, the best other state of short period lies 22 meV per Eu higher. An order that turns over less often, as with two layers up and two down, or unevenly, as with one spin in four, lies closer to parallel spins, at +14.7 meV per Eu with the full k-points, but isn't counted as the best other state.", "Band gap (r²SCAN+D3): none, so it is a metal. Its Fermi level lies about 0.9 eV below a gap of about 0.5 eV, with 2 holes between them for every 17 atoms. The density of states at the Fermi level, averaged over about 0.1 eV, is 0.77 per eV per atom. Its spin polarisation is 37%, in favour of the majority spin."]}, "run_times": {"this_calculation": ["r²SCAN+D3 single point, 3 runs (17 atoms, spin-polarised): from 14 s (3×3×3 k-mesh) to 27 s (108 k-points, light settings) on 4 vCPUs (Intel Xeon), summing to 66 s.", "r²SCAN+D3 single point, 8 runs (spin-polarised): from 10 s (17 atoms, 128 k-points, light settings) to 3.6 min (68 atoms, 64 k-points) on 16 vCPUs, summing to 8.6 min.", "r²SCAN+D3 relaxation, 2 runs (spin-polarised): 16 s (17 atoms, 5×5×5 k-mesh, 5 steps) and 25 s (34 atoms, 54 k-points, 3 steps) on 16 vCPUs (AMD EPYC).", "r²SCAN+D3 single point with band energies (17 atoms, 256 k-points, bands at 35 k-points, spin-polarised): 43 s on 16 vCPUs (Intel Xeon).", "s-dftd3, D3 dispersion energies at several volumes (17 atoms): 1 s on 4 vCPUs (Intel Xeon).", "Together these used 2.7 vCPU-hours."]}}